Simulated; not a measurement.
{"material": "Pb(111) on WSi₂(110) (molybdenum disilicide structure)", "family": "metal films on silicides and a germanide", "design": {"metal": "Pb(111)", "substrate": "WSi2(110)"}, "interface": "Pb(111) on WSi₂(110) (molybdenum disilicide structure)", "metal_structure": "fcc", "model": "A clean film on a clean face, at 0 K. It is strained to a common cell with at least six of its atoms to a layer, and never to a smaller one or a multiple of that, even where the two lattices match, so it usually meets the face at many different sites. The work of adhesion is the work to part them, or twice the metal's surface energy if that is less. The contact angle follows from it by the Young–Dupré equation.", "method": "r²SCAN+rVV10 with PAW at 450 eV, in the DFT code. The learned potential PET-MAD searched for the face's reconstruction and the film's placing, and DFT relaxed the lowest that it found, with the ceramic's lower half held and the film's outer layers rigid. There is no dipole correction. Each material's crystal and surface energy, and an insulator's band edges, were calculated once beforehand, and aren't among this design's timed runs.", "check_against_measurements": {"summary": "No measurement of wetting was found for these crystals, so the values are unchecked. On insulating oxides and halides, the same method's changes were 0.73 J/m² off, against 0.84 for predicting none.", "properties": {}}, "work_of_adhesion_J_per_m2": 0.93, "work_to_part_J_per_m2": 1.62, "work_to_part_before_sides_relax_J_per_m2": 1.9, "work_to_part_by_PET_MAD_J_per_m2": 1.31, "given_back_as_sides_relax_J_per_m2": {"film": 0.2, "ceramic": 0.08}, "contact_angle_degrees": 0, "metal_surface_energy_J_per_m2": 0.47, "ceramic_surface_energy_mean_of_both_faces_J_per_m2": 2.69, "first_layer_above_highest_ceramic_atom_angstrom": 2.6, "first_layer_to_nearest_ceramic_atom": {"Pb–W": {"least_angstrom": 2.91, "mean_angstrom": 3.15, "film_atoms": 7, "film_atoms_near_the_least": 5, "near_means_within_angstrom": 0.35}, "Pb–Si": {"least_angstrom": 2.75, "mean_angstrom": 3.0, "film_atoms": 7, "film_atoms_near_the_least": 5, "near_means_within_angstrom": 0.35}}, "in_the_top_angstrom_of_a_cell_of_the_bare_face": "2 Si and 1 W", "area_angstrom2": 70.7, "film_principal_strains": [-0.0218, -0.0288], "angle_as_laid_between_film_shortest_in_plane_bond_and_face_shortest_repeat_degrees": 19.0, "k_mesh": [3, 3, 1], "crystals": ["WSi₂ is indexed in I4/mmm, with a = 3.205 Å, c = 7.796 Å, as DFT relaxed it. It started from the Crystallography Open Database's entry 1532195, which PET-MAD relaxed first."], "structure_relaxed_by_PET_MAD": {"cell_angstrom": [[4.46, 7.838, 0.0], [-9.018, 0.0, 0.0], [0.0, 0.0, 29.618]], "elements": ["W", "W", "W", "W", "Si", "Si", "Si", "Si", "Si", "Si", "Si", "Si", "W", "W", "W", "W", "Si", "Si", "Si", "Si", "Si", "Si", "Si", "Si", "W", "W", "W", "W", "Si", "Si", "Si", "Si", "Si", "Si", "Si", "Si", "W", "W", "W", "W", "Si", "Si", "Si", "Si", "Si", "Si", "Si", "Si", "Pb", "Pb", "Pb", "Pb", "Pb", "Pb", "Pb", "Pb", "Pb", "Pb", "Pb", "Pb", "Pb", "Pb", "Pb", "Pb", "Pb", "Pb", "Pb", "Pb", "Pb", "Pb", "Pb", "Pb", "Pb", "Pb", "Pb", "Pb"], "positions_angstrom": [[-1.139, 1.958, 5.678], [1.091, 5.877, 5.678], [-5.648, 1.958, 5.678], [-3.418, 5.877, 5.678], [1.142, 3.285, 5.501], [3.372, 7.204, 5.501], [-3.366, 3.285, 5.501], [-1.136, 7.204, 5.501], [-3.421, 0.632, 5.5], [-1.191, 4.55, 5.5], [-7.93, 0.632, 5.5], [-5.7, 4.55, 5.5], [-4.509, 0.0, 7.82], [-2.279, 3.919, 7.82], [0.0, 0.0, 7.82], [2.23, 3.919, 7.82], [-2.253, 1.312, 7.82], [-0.023, 5.231, 7.82], [-6.762, 1.312, 7.82], [-4.531, 5.231, 7.82], [-0.026, 2.607, 7.82], [2.204, 6.526, 7.82], [-4.535, 2.607, 7.82], [-2.305, 6.526, 7.82], [-1.144, 1.965, 10.053], [1.093, 5.874, 10.061], [-5.656, 1.971, 10.065], [-3.412, 5.871, 10.065], [1.112, 3.274, 10.081], [3.338, 7.18, 10.072], [-3.391, 3.274, 10.091], [-1.159, 7.19, 10.064], [-3.393, 0.654, 10.079], [-1.161, 4.565, 10.086], [-7.908, 0.643, 10.049], [-5.673, 4.565, 10.098], [-0.049, 7.856, 12.275], [-2.268, 3.921, 12.325], [-4.565, 7.823, 12.254], [-6.795, 3.91, 12.329], [-2.251, 1.301, 12.336], [-0.03, 5.275, 12.318], [-6.807, 1.281, 12.266], [-4.527, 5.228, 12.353], [-0.023, 2.559, 12.302], [2.21, 6.527, 12.341], [-4.533, 2.623, 12.336], [-2.288, 6.558, 12.305], [-1.615, 9.585, 14.916], [-2.724, 5.841, 15.034], [1.503, 10.448, 15.185], [-5.034, 8.298, 15.102], [-1.425, 12.849, 15.254], [-8.396, 7.138, 15.124], [-4.465, 11.684, 14.938], [-0.492, 10.423, 18.31], [-1.082, 7.067, 18.117], [2.706, 11.55, 18.148], [-3.716, 9.249, 18.007], [-4.31, 5.951, 18.408], [-6.916, 8.166, 18.344], [-3.065, 12.591, 18.239], [0.7, 11.958, 21.258], [0.077, 8.599, 21.258], [-0.547, 5.24, 21.258], [-2.514, 10.839, 21.258], [-3.137, 7.48, 21.258], [-5.727, 9.719, 21.258], [-6.351, 6.36, 21.258], [-1.858, 8.973, 24.118], [-2.481, 5.614, 24.118], [1.356, 10.092, 24.118], [-5.072, 7.853, 24.118], [-1.235, 12.332, 24.118], [-8.285, 6.733, 24.118], [-4.448, 11.212, 24.118]]}, "structure_relaxed_by_DFT": {"cell_angstrom": [[4.46, 7.838, 0.0], [-9.018, 0.0, 0.0], [0.0, 0.0, 29.618]], "elements": ["W", "W", "W", "W", "Si", "Si", "Si", "Si", "Si", "Si", "Si", "Si", "W", "W", "W", "W", "Si", "Si", "Si", "Si", "Si", "Si", "Si", "Si", "W", "W", "W", "W", "Si", "Si", "Si", "Si", "Si", "Si", "Si", "Si", "W", "W", "W", "W", "Si", "Si", "Si", "Si", "Si", "Si", "Si", "Si", "Pb", "Pb", "Pb", "Pb", "Pb", "Pb", "Pb", "Pb", "Pb", "Pb", "Pb", "Pb", "Pb", "Pb", "Pb", "Pb", "Pb", "Pb", "Pb", "Pb", "Pb", "Pb", "Pb", "Pb", "Pb", "Pb", "Pb", "Pb"], "positions_angstrom": [[-1.139, 1.958, 5.678], [1.091, 5.877, 5.678], [-5.648, 1.958, 5.678], [-3.418, 5.877, 5.678], [1.142, 3.285, 5.501], [3.372, 7.204, 5.501], [-3.366, 3.285, 5.501], [-1.136, 7.204, 5.501], [-3.421, 0.632, 5.5], [-1.191, 4.55, 5.5], [-7.93, 0.632, 5.5], [-5.7, 4.55, 5.5], [-4.509, 0.0, 7.82], [-2.279, 3.919, 7.82], [0.0, 0.0, 7.82], [2.23, 3.919, 7.82], [-2.253, 1.312, 7.82], [-0.023, 5.231, 7.82], [-6.762, 1.312, 7.82], [-4.531, 5.231, 7.82], [-0.026, 2.607, 7.82], [2.204, 6.526, 7.82], [-4.535, 2.607, 7.82], [-2.305, 6.526, 7.82], [-1.142, 1.958, 10.066], [1.094, 5.875, 10.072], [-5.654, 1.971, 10.076], [-3.411, 5.866, 10.074], [1.106, 3.276, 10.118], [3.329, 7.175, 10.085], [-3.392, 3.264, 10.12], [-1.162, 7.186, 10.074], [-3.381, 0.658, 10.092], [-1.152, 4.56, 10.115], [-7.902, 0.649, 10.063], [-5.672, 4.572, 10.127], [-0.046, 7.859, 12.246], [-2.271, 3.922, 12.323], [-4.56, 7.815, 12.227], [-6.79, 3.908, 12.339], [-2.246, 1.289, 12.386], [-0.035, 5.288, 12.37], [-6.796, 1.267, 12.298], [-4.527, 5.22, 12.389], [-0.018, 2.54, 12.362], [2.207, 6.537, 12.388], [-4.529, 2.624, 12.375], [-2.285, 6.568, 12.318], [-1.594, 9.692, 14.876], [-2.813, 5.796, 14.929], [1.486, 10.426, 15.06], [-4.972, 8.339, 15.058], [-1.48, 12.946, 15.118], [-8.47, 7.172, 15.065], [-4.508, 11.712, 14.847], [-0.54, 10.459, 18.267], [-1.103, 7.1, 18.122], [2.607, 11.593, 18.031], [-3.791, 9.284, 18.093], [-4.381, 5.988, 18.268], [-6.965, 8.201, 18.186], [-3.099, 12.596, 18.112], [0.742, 11.949, 21.07], [0.119, 8.59, 21.07], [-0.504, 5.232, 21.07], [-2.472, 10.83, 21.07], [-3.095, 7.471, 21.07], [-5.685, 9.71, 21.07], [-6.308, 6.351, 21.07], [-1.816, 8.964, 23.93], [-2.439, 5.605, 23.93], [1.398, 10.083, 23.93], [-5.03, 7.844, 23.93], [-1.193, 12.323, 23.93], [-8.243, 6.724, 23.93], [-4.406, 11.203, 23.93]]}, "work_of_adhesion_is_capped": "The calculated work to part is larger than the metal's own work of cohesion, so the work of adhesion is the latter. The work to part is the interface's, and a margin of under about 0.1 J/m² doesn't settle which would break first.", "run_times": ["search of a film's placings with PET-MAD (76 atoms): 58 s on 16 vCPUs (AMD EPYC).", "r²SCAN+rVV10 relaxation of a slab, 5 runs (28 to 76 atoms): 48 to 380 s each on 16 vCPUs (AMD EPYC, Intel Xeon)."]}